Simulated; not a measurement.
{"formula": "Zr3Co8Ga", "space_group": "P3m1", "property": "electric field gradients and quadrupole couplings", "method": {"name": "r²SCAN", "program": "dft", "known_error": "In our tests on 74 crystals, none a known magnet or with a U, 83 quadrupole couplings lay typically 10% from the measured ones, but small ones can be far off, and in four salts with nearly degenerate d orbitals Fe's Mössbauer splittings were mostly 1.6 to 3 times too large."}, "notes": ["The gradients are for atoms at rest. Vzz is the tensor's principal value of largest size. A coupling is the size of eQVzz/h, for the isotope's tabulated quadrupole moment Q (Stone, IAEA, INDC(NDS)-0833, 2021). A site's number counts its element's sites in the structure's order.", "The gradients are those of the magnetic state, whose order, uneven filling of the orbitals or slight distortion can give a site a gradient or an asymmetry that the structure's symmetry forbids. Where it makes a site's atoms differ, the largest is given. An NQR line leaves out the hyperfine field of that order, which would split it.", "The remaining notes are on the crystal's structure and ground state.", "r²SCAN puts the magnetic metals Cr, Fe and Co too low in energy beside many of their compounds, so one that has been made can seem unstable, most of all where that element is among its competing phases.", "r²SCAN can give a metal moments that are too large, or that the real one lacks, and can choose the wrong order."], "caution": "The crystal's structure or ground state is in some doubt; see the notes after the results.", "values": {"sites": {"Zr1": {"Vzz_1e21_V_per_m2": -1.56, "asymmetry": 0.0, "isotope": "91Zr", "quadrupole_coupling_size_MHz": 6.64, "highest_NQR_line_MHz": 1.99}, "Zr2": {"Vzz_1e21_V_per_m2": -1.53, "asymmetry": 0.0, "isotope": "91Zr", "quadrupole_coupling_size_MHz": 6.52, "highest_NQR_line_MHz": 1.96}, "Zr3": {"Vzz_1e21_V_per_m2": 1.57, "asymmetry": 0.0, "isotope": "91Zr", "quadrupole_coupling_size_MHz": 6.69, "highest_NQR_line_MHz": 2.01}, "Co1": {"Vzz_1e21_V_per_m2": -0.22, "asymmetry": 0.0, "isotope": "59Co", "quadrupole_coupling_size_MHz": 2.21, "highest_NQR_line_MHz": 0.473}, "Co2": {"Vzz_1e21_V_per_m2": -3.05, "asymmetry": 0.0, "isotope": "59Co", "quadrupole_coupling_size_MHz": 31.0, "highest_NQR_line_MHz": 6.64}, "Co3": {"Vzz_1e21_V_per_m2": 1.99, "asymmetry": 0.62, "isotope": "59Co", "quadrupole_coupling_size_MHz": 20.2, "highest_NQR_line_MHz": 4.15}, "Co4": {"Vzz_1e21_V_per_m2": -4.21, "asymmetry": 0.23, "isotope": "59Co", "quadrupole_coupling_size_MHz": 42.8, "highest_NQR_line_MHz": 9.12}, "Ga": {"Vzz_1e21_V_per_m2": -0.4, "asymmetry": 0.0, "Vzz_axis": "along c (towards a neighbouring Zr)", "isotope": "69Ga", "quadrupole_coupling_size_MHz": 1.63, "highest_NQR_line_MHz": 0.817}}}, "structure": {"cell": {"a": 4.811, "c": 8.11}, "sites": [["Zr", "1a", 0, 0, 0], ["Zr", "1a", 0, 0, 0.3818], ["Zr", "1b", "1/3", "2/3", 0.5316], ["Co", "1c", "2/3", "1/3", 0.4426], ["Co", "1c", "2/3", "1/3", 0.9428], ["Co", "3d", 0.4983, 0.5017, 0.1925], ["Co", "3d", 0.8353, 0.1647, 0.699], ["Ga", "1b", "1/3", "2/3", 0.8922]], "relaxed_in": "r²SCAN", "starting_structure": "a guess, made by putting other elements into a structure that a learned potential had relaxed, and scaling its cell"}, "ground_state": {"method": "r²SCAN", "program": "dft", "energy_above_hull_meV_per_atom": 74, "magnetic_order": "antiferromagnetic", "kind_of_order_is_decided_in_this_method": false}, "notes_on_the_results": {"notes": ["By Löwdin's projections, Ga's p orbital along the axis of Vzz holds 0.97 electrons, and the two across it 0.95 each on average. These counts move charge from anions to cations, so they compare only between sites with like neighbours, and to about 0.03 electron. In our tests an imbalance of under 0.2 electron followed the gradient poorly.", "At Zr1, Zr2, Zr3, Co1, Co2, Co3 and Co4, a coarser mesh of k-points may change the gradient by up to a quarter, or by 0.04 × 10²¹ V/m² where it is small.", "The remaining notes are on the crystal's structure and ground state.", "Another structure of this formula, one from Alexandria in space group R3m, lies 10 meV per atom below the crystal.", "The magnetic order is undecided, since the lowest states are too close to rank with confidence."]}, "run_times": {"this_property": ["r²SCAN single point with electric field gradients, 2 runs (24 atoms, spin-polarised): 2.4 min (300 k-points) and 4.2 min (676 k-points) on 16 vCPUs (Intel Xeon).", "r²SCAN single point (24 atoms, 400 k-points, spin-polarised): 3.5 min on 16 vCPUs (Intel Xeon).", "Together these used 2.7 vCPU-hours."]}}